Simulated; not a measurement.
{"formula": "NaLiY2S4", "space_group": "Imma", "property": "spin–orbit splittings at the band edges", "method": {"name": "r²SCAN with spin–orbit coupling", "program": "dft", "known_error": "In our tests on 11 semiconductors with no atom heavier than tellurium, r²SCAN's split-off energies were typically 5% under the measured ones (in Carrier and Wei, arXiv:cond-mat/0403409), while its gaps are usually too narrow, and its spin splittings have had only one test against measurement (Sakano et al., arXiv:1205.3005)."}, "notes": ["The bands, and so the gap, were made self-consistent with spin–orbit coupling, with no atom moved.", "The crystal has an inversion, which with time reversal keeps every level twofold, so no band's spins are split.", "The remaining notes are on the crystal's structure and ground state.", "The gap in r²SCAN is typically 20 to 30% too narrow, by our tests."], "structure": {"cell": {"a": 7.849, "b": 7.913, "c": 11.154}, "sites": [["Na", "4c", 0.25, 0.25, 0.25], ["Li", "4a", 0, 0, 0], ["Y", "4b", 0, 0, 0.5], ["Y", "4d", 0.25, 0.25, 0.75], ["S", "8h", 0, 0.0106, 0.7466], ["S", "8i", 0.2447, 0.25, 0.505]], "relaxed_in": "r²SCAN", "starting_structure": "a calculated one from the Alexandria database"}, "values": {"r²SCAN_gap_without_the_coupling_eV": 2.45, "r²SCAN_gap_with_the_coupling_eV": 2.42, "valence_top_at": "Γ", "conduction_bottom_at": "Γ", "valence_split_off_energy_eV": 0.1, "valence_spin_splitting_meV": 0, "valence_spin_splitting_coefficient_α_eV_Å": 0, "conduction_spin_splitting_meV": 0, "conduction_spin_splitting_coefficient_α_eV_Å": 0}, "ground_state": {"method": "r²SCAN", "program": "dft", "energy_above_hull_meV_per_atom": 10, "magnetic_order": "none"}, "notes_on_the_results": {"notes": ["Without the coupling, the valence edge at Γ has three levels within 35 meV. With it, the second pair of levels there lies 21 meV lower than the first, and the third 115 meV lower. That fits one threefold level which the crystal field has split, with a split-off energy of 102 meV, though the levels' orbitals weren't examined.", "Without the coupling, the conduction edge isn't a threefold level that lies clear of the other bands, so it gets no split-off energy."]}, "run_times": {"this_property": ["r²SCAN+SOC single point with band energies (16 atoms, 3×3×3 k-mesh, with a search for the band edges over many further k-points): 6 s on 16 vCPUs (AMD EPYC)."]}}